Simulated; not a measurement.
{"formula": "Mn5Ir", "space_group": "Cmmm", "property": "orbital make-up of the electronic states", "method": {"name": "r²SCAN, with Löwdin's projections of the states", "program": "our DFT code", "known_error": "In our tests on 61 crystals, our DFT code and VASP agreed within 0.05 eV on a centre and 1 point on a share nine times in ten, but another choice of orbitals often changes a share by 10 to 60% of itself, and typically moves a centre by 0.1 eV, or by 0.3 for an early metal's d and 0.7 for a metal's p."}, "notes": ["Our DFT code projects the states on free atoms' orbitals, made orthogonal by Löwdin's method, and our own script averages over energy, so counts and shares are approximate.", "A shell's centre is the mean energy of the middle 80% of its filled states, over all its element's atoms, and its marks are the means around their 10% and 90% points. Its count includes its share of the bonds, so a formally empty shell has one too.", "Energies are from the Fermi level, and states are counted down to −12 eV. A shell may have gaps between its marks, so its centre is a mean and needn't be a level. Weight in a distant band can pull a mark far out, and the centre too.", "Densities of states are of both spins, and are converged to about 5%, except beside narrow peaks and in dips. Those at the Fermi level are averaged over about 0.1 eV, so beside a steep edge they take in its tail.", "The rest of the states lies in shells that aren't named, such as most elements' outer s, or in no orbital, as between the atoms. Most metals' empty p shells aren't projected on, so their neighbours' counts and shares take in part of that weight.", "These states are calculated without spin–orbit coupling, which would split Ir 5d.", "The remaining notes are on the crystal's structure and ground state.", "A non-collinear magnetic order, of which none was calculated, may be lower.", "r²SCAN can give a metal moments that are too large, or that the real one lacks, and can choose the wrong order.", "r²SCAN's large moments on Mn made several metals' volumes over 5% too large in our tests."], "caution": "The crystal's structure or ground state is in some doubt; see the notes after the results.", "structure": {"cell": {"a": 3.823, "b": 11.395, "c": 3.871}, "sites": [["Mn", "2a", 0, 0, 0], ["Mn", "4i", 0, 0.3381, 0], ["Mn", "4j", 0, 0.1643, 0.5], ["Ir", "2c", 0.5, 0, 0.5]], "relaxed_in": "r²SCAN", "starting_structure": "a calculated one from the Alexandria database"}, "values": {"filled_shells": {"Mn 3d": {"electrons_per_atom": 5.6, "centre_eV": -3.42, "lower_mark_eV": -5.0, "upper_mark_eV": -1.4}, "Ir 5d": {"electrons_per_atom": 8.2, "centre_eV": -3.32, "lower_mark_eV": -5.3, "upper_mark_eV": -1.4}}, "states_at_the_fermi_level_per_eV_per_atom": 0.4, "mean_states_per_eV_per_atom_in_ranges_from_the_fermi_level": {"−1.5 to 0 eV": 0.58, "−0.3 to 0 eV": 0.38, "0 to 0.3 eV": 0.64, "0 to 1.5 eV": 1.12}, "shares_at_the_fermi_level_percent": {"Mn 3d": 73, "Ir 5d": 8, "the rest": 19}, "states_at_the_fermi_level_per_eV_per_atom_of_its_element": {"Mn 3d": 0.35, "Ir 5d": 0.18}}, "ground_state": {"method": "r²SCAN", "program": "our DFT code", "energy_above_hull_meV_per_atom": 12, "magnetic_order": "ferrimagnetic", "kind_of_order_is_decided_in_this_method": false}, "notes_on_the_results": {"notes": ["Within 1.5 eV of the Fermi level the density of states, per eV and atom and averaged over about 0.1 eV, is highest (1.67) at +0.75 eV. Within 1.5 eV of the Fermi level it is lowest (0.37) at −0.10 eV.", "The remaining notes are on the crystal's structure and ground state.", "The magnetic order is undecided, since the lowest states are too close to rank with confidence."]}, "run_times": {"this_property": ["Our DFT code, r²SCAN single point with density of states (6 atoms, 900 k-points, 5,508-point k-mesh for the density of states, spin-polarised): 48 s on 16 vCPUs (AMD EPYC)."]}}